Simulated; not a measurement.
{"material": "A free film of polar orthorhombic (Pca2₁) HfO2 with (101) faces, 8 layers of cations thick, at its crystal's own lattice, with 1 × (HF taken up) on each face of the cell", "series": ["A free film of polar orthorhombic (Pca2₁) HfO2 with (101) faces, 8 layers of cations thick, at its crystal's own lattice, with both faces ended alike. What changes is the ending.", "A free film of HfO2 with faces that come from the fluorite cube's {110}, 8 layers of cations thick, at its crystal's own lattice, with 1 × (HF taken up) on each face of the cell. What changes is the phase and its face.", "A free film of a compound in the phase polar orthorhombic (Pca2₁) with (101) faces, 8 layers of cations thick, at its crystal's own lattice, with 1 × (HF taken up) on each face of the cell. What changes is the compound.", "A free film of polar orthorhombic (Pca2₁) HfO2 with (101) faces, 8 layers of cations thick, at its crystal's own lattice, with n × (HF taken up) on each face of the cell. What changes is the number n."], "method": "Plane-wave PAW DFT in VASP 6.6.1, with static nuclei and a 600 eV cutoff, on a neutral periodic film of Hf16O32F2H2 with 14 Å of vacuum and a dipole correction. It was cut from the crystal's r²SCAN+rVV10 structure (indexed on a cell of 5.225, 5.015 and 5.038 Å at 90.0°, 90.0° and 90.0°), with a face of 5.015 × 7.258 Å at 90.0°. Energies are on a 2×1 k-mesh that is shifted off Γ. Levels are on a 2×2 one with Γ, which can miss a band's edge, and so are HSE06's energies, as differences from r²SCAN+rVV10's. One-shot HSE06 is HSE06's energy and levels on r²SCAN+rVV10's orbitals, without self-consistency. There is no vibrational energy, substrate or electrode. The learned potential PET-MAD, with an electrostatic term of ours, relaxed 846 arrangements of a face on 1 cut of the crystal, with the inside held, and then 44 whole films. It also relaxed 3 starts made from the forms that like films take at another thickness or strain, in a smaller cell or in a like compound. With steps from PET-MAD, r²SCAN+rVV10 relaxed 6 structures, and this is the lowest that keeps the phase. The others ended +0.17, +0.24, -0.25, -0.65 and -0.80 eV from it. No larger cell was searched, and no other phase unless this film or a like one fell into it. Every atom was free, with no symmetry. The other functionals' values are single points on that structure and on its crystal's. By our own marks, a film keeps its phase if at most a twentieth of its middle layers' bonds break, as few are new, and as vectors they lie within 0.35 Å of the crystal's on average. A bond that moves by over 1.2 Å counts as broken.", "known_errors": ["We have no measured energy for this sort of ending.", "The crystals' ionisation energies in HSE06, one-shot or self-consistent, against 9 from photoemission on oxides and GaN: 7% off on average (our mark is 10%), and 3 are too large in size; the changes between them are 71% off (mark 50%), and 24 of 27 go the right way. This missed our marks.", "A search with twice the effort, from another seed, found a lower form, by over 0.02 J/m², in 3 of 34 films with an ending or moved ions that keep their phase. The largest gain was 0.09 J/m², or 8% of their mean surface energy.", "The records give the forms so found, but a film with no such start may have missed as much.", "With hydrogen on the faces, the levels depend on which of several nearly tied arrangements is lowest. In 33 of our first 94 watered films with several forms, those within 0.1 eV of each other differed by over 0.5 eV in the vacuum's step, and by up to 1.9 eV, or 30% of an ionisation energy.", "In PBEsol, Quantum ESPRESSO's energies for each area differ from VASP's by 1.1% on average, in 82 of our bare films.", "On average over the 348 of our bare HfO2 films that had both, one-shot HSE06 differs from self-consistent HSE06 by 0.3% in the energy for each area, +0.05 eV (+0.6%) in the ionisation energy and +0.13 eV (+2.5%) in the gap.", "Another code, our DFT code, with its own PAW files, puts the polar, antipolar and tetragonal crystals' r²SCAN+rVV10 energies over the monoclinic's within 2.1 meV per cation of VASP's, and within 3.5%."], "doubts": ["Some of these results are doubtful; see the notes after them."], "thickness_at_the_crystal's_density_nm": 1.45, "r²SCAN+rVV10_phase": "Of the 81 bonds that its middle has as cut, it has broken 1, and it has made 1 new. As vectors they lie 0.24 Å from the crystal's. The coordination there is 6.5. So it keeps its phase. It is only metastable, as another film that was found lies 0.80 eV a cell (50 meV per cation) lower in r²SCAN+rVV10, at the same lattice. Of the 81 bonds that that one's middle has as cut, it has broken 18, and it has made 9 new. As vectors they lie 0.73 Å from the crystal's. The coordination there is 6.8. So it has left its phase, as it was cut. Of the compound's crystals that we calculated, each turned and strained to fit, the nearest to its middle is polar orthorhombic (Pca2₁), with the atoms a root-mean-square 0.08 Å off, and the next is rhombohedral (R3), at 0.29 Å. So it may be the same phase turned or shifted.", "energies": {"about": "The film's energy over that of its crystal and the gases, for the area of its two faces, so it's their mean. The cell takes up 2 HF, as free molecules at 0 K.", "excess_energy_J_per_m2": {"r²SCAN+rVV10": 1.005, "r²SCAN": 0.767, "PBEsol": 0.726, "LDA": 0.846, "one-shot HSE06": 0.654, "HSE06": 0.646, "spread_as_percent_of_the_main_value": 36}, "the_compound's_usual_phase": "monoclinic (P2₁/c)", "the_film's_energy_over_that_phase's_crystal_and_the_gases_meV_per_cation": {"r²SCAN+rVV10": 330.1, "r²SCAN": 279.5, "PBEsol": 266.2, "LDA": 288.9, "one-shot HSE06": 257.6, "HSE06": 256.0}, "its_own_crystal's_part_of_that_meV_per_cation": {"r²SCAN+rVV10": 44.8, "r²SCAN": 61.7, "PBEsol": 60.0, "LDA": 48.6, "one-shot HSE06": 71.9, "HSE06": 72.4}, "coverage": "2.75 × (HF taken up) per nm²", "energy_of_the_change_from_the_bare_film_eV": {"for": "each (HF taken up)", "r²SCAN+rVV10": -3.1, "r²SCAN": -3.024, "PBEsol": -2.825, "LDA": -3.089, "one-shot HSE06": -2.901, "HSE06": -2.901, "methods_agree_on_the_sign": "yes"}}, "r²SCAN+rVV10_stress": {"about": "The film's stress beyond its crystal's, as the mean of its two faces. It's positive where a face would shrink, and x is along the cell's first axis.", "excess_stress_N_per_m": {"xx": -2.98, "yy": 1.65, "xy": 0.55}}, "r²SCAN+rVV10_polarisation": {"the_crystal's_bound_charge_by_formal_charges": "0.91 e on each face of the cell (40 μC/cm²), positive on the bottom", "cations'_mean_shift_against_the_anions_along_x_y_and_the_normal_A": {"in_the_crystal": [0.0, -0.199, -0.207], "in_the_film's_middle": [-0.007, -0.143, -0.06]}, "about_that_shift": "The film's is the crystal's, plus the mean change in each middle cation's offset from the centre of the 8 anions that are its nearest in the unstrained crystal.", "that_shift_in_the_middle_along_the_crystal's_as_percent_of_it": 49}, "levels_eV": {"the_top's_vacuum_over_the_bottom's": {"r²SCAN+rVV10": 2.61, "r²SCAN": 2.62, "PBEsol": 2.39, "LDA": 2.35, "HSE06": 2.77}, "about_the_edges": "Against the vacuum beside each face. The film's own edges are its last filled and first empty levels, wherever in the film they lie. The crystal's edges are those of the bulk, placed by the mean potential at the middle layers' cations, so they leave out surface states and confinement.", "the_film's_own_edges": {"r²SCAN+rVV10": {"top": {"ionisation_energy": 8.2, "electron_affinity": 4.85}, "bottom": {"ionisation_energy": 5.59, "electron_affinity": 2.24}, "gap": 3.35}, "one-shot HSE06": {"top": {"ionisation_energy": 8.96, "electron_affinity": 4.41}, "bottom": {"ionisation_energy": 6.35, "electron_affinity": 1.8}, "gap": 4.55}, "HSE06": {"top": {"ionisation_energy": 9.03, "electron_affinity": 4.71}, "bottom": {"ionisation_energy": 6.25, "electron_affinity": 1.93}, "gap": 4.32}}, "the_crystal's_edges": {"r²SCAN+rVV10": {"top": {"ionisation_energy": 9.21, "electron_affinity": 4.3}, "bottom": {"ionisation_energy": 6.6, "electron_affinity": 1.69}, "gap": 4.91}, "one-shot HSE06": {"top": {"ionisation_energy": 9.96, "electron_affinity": 3.81}, "bottom": {"ionisation_energy": 7.35, "electron_affinity": 1.2}, "gap": 6.15}, "HSE06": {"top": {"ionisation_energy": 10.09, "electron_affinity": 4.03}, "bottom": {"ionisation_energy": 7.32, "electron_affinity": 1.26}, "gap": 6.06}}, "change_in_the_crystal's_ionisation_energy_from_the_bare_film_as_the_faces'_mean": {"r²SCAN+rVV10": 1.13, "one-shot HSE06": 1.13, "HSE06": 1.21, "methods_agree_on_the_sign": "yes"}}, "r²SCAN+rVV10_structure": {"about": "Coordinations are Hoppe's effective ones, with their weighted bond lengths. An anion's charge is Bader's, with its hydrogens'. A face's anions are those down to 1.2 Å under its outer layer of cations.", "space_group_within_0.05_A": "P1", "its_cut_leaves_two_like_faces": false, "the_crystal": {"coordination": 6.8, "bond_A": 2.131, "bader_charge_e": 2.66, "anions": ["4 O on 3 cations at 2.10 Å, -1.32 e", "4 O on 4 cations at 2.17 Å, -1.34 e"]}, "layers_of_cations_from_the_top": {"coordination": [5.5, 6.2, 6.5, 6.4, 6.5, 6.7, 6.4, 5.8], "bond_A": [2.065, 2.105, 2.121, 2.117, 2.117, 2.125, 2.111, 2.073], "bader_charge_e": [2.65, 2.65, 2.67, 2.67, 2.66, 2.66, 2.65, 2.64]}, "spacings_between_them_A": [1.682, 1.908, 1.841, 1.859, 1.801, 1.93, 1.506], "their_changes_from_the_crystal's_percent": [-7.2, 5.2, 1.6, 2.5, -0.7, 6.4, -17.0], "each_face's_anions_and_any_foreign_ones_inside": {"top": ["1 F on 1 cation at 1.92 Å, -0.70 e", "4 O on 3 cations at 2.09 Å, -1.30 e", "1 OH on 1 cation at 1.92 Å, -0.60 e"], "bottom": ["1 F on 1 cation at 1.95 Å, -0.74 e", "3 O on 3 cations at 2.11 Å, -1.30 e", "1 OH on 2 cations at 2.17 Å, -0.68 e"]}, "cell_A": [[5.015, 0.0, 0.0], [0.0, 7.258, 0.0], [0.0, 0.0, 30.4]], "fractional_positions": {"H": "0.8743 0.9453 0.7693; 0.8902 0.3371 0.2476", "F": "0.8146 0.2121 0.7629; 0.0858 0.0871 0.2307", "O": "0.8787 0.8329 0.7524; 0.4729 0.4960 0.7090; 0.9514 0.5182 0.6965; 0.5290 0.0113 0.6940; 0.0475 0.2059 0.6672; 0.9516 0.8231 0.6454; 0.4515 0.7256 0.6421; 0.5151 0.2768 0.6370; 0.9654 0.4854 0.6017; 0.5417 0.9912 0.5849; 0.0572 0.0936 0.5807; 0.5022 0.5229 0.5730; 0.0510 0.7516 0.5437; 0.4746 0.2462 0.5236; 0.9533 0.3525 0.5181; 0.5218 0.7834 0.5156; 0.9518 0.0094 0.4819; 0.5291 0.5069 0.4632; 0.0498 0.6178 0.4575; 0.4708 0.0402 0.4565; 0.0531 0.2733 0.4215; 0.4618 0.7732 0.4038; 0.9422 0.8758 0.3968; 0.5379 0.2890 0.3964; 0.9993 0.5250 0.3521; 0.5009 0.5486 0.3440; 0.5250 0.0268 0.3421; 0.0404 0.1293 0.3360; 0.0081 0.8010 0.2970; 0.4306 0.2928 0.2863; 0.4844 0.7812 0.2799; 0.9086 0.4160 0.2730", "Hf": "0.7221 0.2714 0.7034; 0.7058 0.7398 0.7006; 0.2342 0.4814 0.6526; 0.2800 0.0059 0.6407; 0.7485 0.7383 0.5889; 0.7344 0.2704 0.5789; 0.2601 0.9999 0.5270; 0.2671 0.5308 0.5196; 0.7401 0.2553 0.4660; 0.7302 0.7900 0.4583; 0.2719 0.5121 0.4072; 0.2641 0.0468 0.3986; 0.7324 0.7817 0.3441; 0.7202 0.2976 0.3348; 0.2390 0.5610 0.2942; 0.2626 0.0215 0.2857"}}, "notes_on_the_results": {"doubts": ["By formal charges, the crystal's polarisation and any moved ions leave over 11 μC/cm² on each face. So its energy and stress include those of the field and the changed polarisation throughout it, and aren't its faces' own.", "Any faces with which it leaves its phase are passed over, so its faces needn't be those that it has at other thicknesses.", "The bare film that its change counts from is only metastable, 0.27 J/m² over one that has left the phase, in r²SCAN+rVV10.", "No barrier towards the lower film was calculated, so this one may only rest on a shoulder on the way there."]}, "run_times": ["a crystal's r²SCAN+rVV10 relaxation in VASP, with steps from PET-MAD, 6 runs (12 atoms): 264 to 519 s each on 8 vCPUs (AMD EPYC).", "a search of the faces with the learned potential PET-MAD, 5 runs (48 to 52 atoms): 256 to 552 s each on 16 vCPUs (AMD EPYC, Intel Xeon).", "a film's r²SCAN+rVV10 relaxation in VASP, with steps from PET-MAD, 10 runs (48 to 52 atoms): 435 to 1,307 s each on 16 vCPUs (AMD EPYC, Intel Xeon).", "relaxations with the learned potential PET-MAD, 7 runs (48 to 52 atoms): 57 to 105 s each on 8 vCPUs (AMD EPYC, Intel Xeon).", "a film's single points in VASP, in r²SCAN+rVV10, r²SCAN, PBEsol and the LDA, with Bader's charges by critic2, 2 runs (48 to 52 atoms): 699 to 768 s each on 16 vCPUs (AMD EPYC).", "a film's one-shot HSE06 single point in VASP, after one in r²SCAN+rVV10, 2 runs (48 to 52 atoms): 461 to 748 s each on 16 vCPUs (AMD EPYC, Intel Xeon).", "a film's HSE06 single point in VASP, after one in r²SCAN+rVV10, 2 runs (48 to 52 atoms): 3,034 to 5,484 s each on 32 vCPUs (AMD EPYC, Intel Xeon).", "a crystal's single points in VASP, in r²SCAN+rVV10, r²SCAN, PBEsol and the LDA, with Bader's charges by critic2, 2 runs (12 atoms): 183 to 257 s each on 8 vCPUs (AMD EPYC).", "a crystal's one-shot HSE06 single point in VASP, after one in r²SCAN+rVV10, 3 runs (12 atoms): 124 to 227 s each on 8 vCPUs (AMD EPYC).", "a crystal's HSE06 single point in VASP, after one in r²SCAN+rVV10, 3 runs (12 atoms): 583 to 751 s each on 32 vCPUs (AMD EPYC).", "a crystal's r²SCAN+rVV10 relaxation in VASP, with steps from PET-MAD, 3 runs (12 to 24 atoms): 415 to 482 s each on 16 vCPUs (AMD EPYC).", "a crystal's single points in VASP, in r²SCAN+rVV10, r²SCAN, PBEsol and the LDA, with Bader's charges by critic2 (12 atoms): 176 s on 16 vCPUs (AMD EPYC).", "a molecule's r²SCAN+rVV10 relaxation in VASP, and its single points in the other functionals (2 atoms): 496 s on 16 vCPUs (AMD EPYC)."]}